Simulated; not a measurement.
{"formula": "ThCrB4", "space_group": "Pbam", "property": "magnetic ordering temperature, exchange couplings and magnons", "method": {"name": "r²SCAN linear response, with a classical Monte Carlo", "program": "The DFT code and UppASD 6.0.2"}, "notes": ["The spins are turned slightly, with all the electrons free to relax, and the energy is mapped on E = −Σ J e·e over pairs of unit vectors, so a positive J favours parallel spins.", "The model leaves out anisotropy, which can hold a collinear order against a small gain.", "The Curie–Weiss temperature is much rougher than an ordering temperature, and can have the wrong sign where couplings compete.", "A coupling's neighbours are the number of such pairs that an atom of its first site has, on average.", "The values leave out spin–orbit coupling.", "The remaining notes are on the crystal's structure and ground state.", "r²SCAN can give a metal moments that are too large, or that the real one lacks, and can choose the wrong order."], "caution": "Some of these results are doubtful; see the notes after them.", "structure": {"cell": {"a": 6.061, "b": 11.749, "c": 3.621}, "sites": [["Th", "4g", 0.1245, 0.1506, 0], ["Cr", "4g", 0.1287, 0.4135, 0], ["B", "4h", 0.0247, 0.6872, 0.5], ["B", "4h", 0.1104, 0.5445, 0.5], ["B", "4h", 0.1425, 0.967, 0.5], ["B", "4h", 0.2217, 0.8174, 0.5]], "relaxed_in": "r²SCAN", "starting_structure": "a measured one from the Crystallography Open Database"}, "values": {"neel_temperature_K": null, "mean_field_temperature_K": null, "curie_weiss_temperature_K": 327, "model_keeps_the_order": false, "magnon_bandwidth_meV": null, "mean_spins_with_what_they_induce_μB": {"Cr": 1.36}, "chief_couplings": [{"pair": "Cr–Cr", "distance_Å": 2.56, "neighbours": 1, "spins": "parallel", "J_meV": 22.9}, {"pair": "Cr–Cr", "distance_Å": 3.62, "neighbours": 2, "spins": "parallel", "J_meV": 40.3}, {"pair": "Cr–Cr", "distance_Å": 4.44, "neighbours": 2, "spins": "parallel", "J_meV": -8.9}, {"pair": "Cr–Cr", "distance_Å": 4.89, "neighbours": 2, "spins": "opposed", "J_meV": -2.9}, {"pair": "Cr–Cr", "distance_Å": 6.06, "neighbours": 4, "spins": "half opposed", "J_meV": 4.0}, {"pair": "Cr–Cr", "distance_Å": 6.09, "neighbours": 4, "spins": "opposed", "J_meV": -4.3}, {"pair": "Cr–Cr", "distance_Å": 7.89, "neighbours": 1, "spins": "parallel", "J_meV": 4.6}]}, "ground_state": {"method": "r²SCAN", "program": "dft", "energy_above_hull_meV_per_atom": 0, "magnetic_order": "antiferromagnetic"}, "notes_on_the_results": {"notes": ["In this calculation it is a metal.", "All of one atom's couplings add up to: Cr +105 meV. In such a sum each counts as positive where it favours this order. The model fades them out between 12 and 24 Å, and each sum is of the faded ones, though the chief couplings are given whole. In the model, parallel spins lie 10 meV per spin above this order, with the structure held.", "Cooled in UppASD, the model ends in a spiral or canted state, 6.1 meV per spin below this order. That gain is 10.4% of the cooled state's energy. In that state the Cr–Cr pairs at 2.56 Å that are parallel in this order have a mean cosine of +0.10, and the Cr–Cr pairs at 4.44 Å that are parallel in this order have a mean cosine of +0.10.", "In a classical Monte Carlo (UppASD) the cooled state orders at 235 K, against 452 K in mean field. Since that state isn't the collinear order that was calculated, neither of its temperatures is given as a value. Couplings from small turns may not hold so far from the calculated order, so they suggest only that turning some spins would lower it.", "The response is on a k-mesh of 384 points, with a smearing of 0.1 eV.", "A metal's distant couplings converge slowly. In our test on 142 metals of up to 16 atoms, by the force theorem, a k-mesh 1.5 times as fine, with the couplings faded out by 36 Å, changed the mean-field temperature by a median 1%. It changed those stiffnesses and magnon speeds that we would give as values by a median 3%, and one in ten by over 14%, and it reversed the order's stability against small turns in 9 of the metals.", "The remaining notes are on the crystal's structure and ground state.", "An estimate puts this formula's other structure higher. It rests on a stored DFT result in the DFT code's r²SCAN."]}, "run_times": {"this_property": ["r²SCAN single point (24 atoms, 64 k-points, spin-polarised, light settings): 10 s on 16 vCPUs (AMD EPYC).", "r²SCAN single point with exchange couplings (24 atoms, 384 k-points, spin-polarised): 20 min on 16 vCPUs (Intel Xeon).", "UppASD, classical Heisenberg Monte Carlo temperature scan with the model's ground state (4 spins and 1,778 couplings per cell, supercells of some thousands of spins): 40 min on 2 vCPUs (AMD EPYC).", "Together these used 6.7 vCPU-hours."]}}